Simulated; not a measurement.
{"formula": "VSi2", "space_group": "P6_422", "property": "sound speeds, the Debye temperature, and rough estimates of the thermal conductivity", "method": {"name": "Christoffel's equation for sound, starting from the crystal as relaxed in r²SCAN+D3", "program": "dft", "run_in": "r²SCAN+D3", "by_quantity": ["Debye temperature, longitudinal speed of sound, transverse speed of sound: r²SCAN+D3, from the elastic constants"], "in_general": "The elastic constants, from strained cells in the ground state's own method, give the speeds and the Debye temperature. Cahill's model gives the conductivity of a glass, and Slack's formula a rough one for the crystal, with no scattering calculated and the anharmonicity guessed from Poisson's ratio. In our test on 51 measured crystals, with r²SCAN's elastic constants, Slack's was typically off by a factor of 2.6, either way. The ground state's own program gives the stresses. Our own scripts fit the elastic constants to them, and apply the published formulas."}, "structure": {"cell": {"a": 4.5, "c": 6.293}, "sites": [["V", "3c", 0.5, 0, 0], ["Si", "6i", 0.1628, 0.3256, 0]], "relaxed_in": "r²SCAN+D3", "starting_structure": "a measured one from the Crystallography Open Database"}, "values": {"longitudinal_sound_speed_of_a_polycrystal_in_km/s": 9.37, "shear_sound_speed_of_a_polycrystal_in_km/s": 5.94, "Debye_mean_of_the_sound_speeds_in_km/s": 6.53, "highest_sound_speed_in_any_direction_in_km/s": 10.07, "lowest_sound_speed_in_any_direction_in_km/s": 5.57, "acoustic_impedance_of_a_polycrystal_in_MRayl": 45.3, "Debye_temperature_from_the_elastic_constants_in_K": 843, "least_lattice_thermal_conductivity_at_300_K_by_Cahill's_model_in_W/(m_K)": 1.52, "lattice_thermal_conductivity_at_300_K_by_Slack's_formula_in_W/(m_K)": null}, "notes_on_the_results": {"notes": ["Sound, from the elastic constants by the DFT code's r²SCAN+D3: in a polycrystal 9.37 km/s lengthwise and 5.94 in shear, from a bulk modulus of 197 GPa, a shear modulus of 170 GPa and a density of 4.84 g/cm³. Its acoustic impedance is 45.3 MRayl.", "The three waves' speeds in km/s are 9.39, 6.16 and 5.57 along a; 10.07, 5.57 and 5.57 along c. Over all directions they range from 5.57 to 10.07.", "Debye temperature: 843 K, from a mean speed of 6.53 km/s, which is over the single crystal's directions and weights the slowest waves most.", "Cahill's model gives 1.52 W/(m K) at 300 K for the conductivity that its lattice would have as a glass, which is roughly the least that it could have.", "In r²SCAN+D3 it is a metal, whose electrons carry and scatter heat, so Slack's estimate is left out."]}, "run_times": {"this_calculation": ["r²SCAN+D3 relaxation in a fixed cell for the elastic constants, 6 runs (9 atoms, 2,475 k-points, spin-polarised): from 45 s (3 steps) to 6.1 min (5 steps) on 16 vCPUs (AMD EPYC), summing to 14 min."]}}